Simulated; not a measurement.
{"formula": "Ca2NiRhN2", "space_group": "Pmmm", "property": "electric field gradients and quadrupole couplings", "method": {"name": "r²SCAN", "program": "our DFT code", "known_error": "In our tests on 74 crystals, 83 quadrupole couplings of various elements lay typically 10% from the measured ones, and within 25% four times in five, though small ones can be far off."}, "notes": ["The gradients are for atoms at rest. Vzz is the tensor's principal value of largest size. A coupling is the size of eQVzz/h, for the isotope's tabulated quadrupole moment Q (Stone, IAEA, INDC(NDS)-0833, 2021). A site's number counts its element's sites in the structure's order.", "The gradient at Ni is less sure than the known error says. In our repeats of gradients over 0.3 × 10²¹ V/m² that passed our other checks, our DFT code's and VASP's sizes differed by over a quarter at 17 of 48 sites of Ni and 12 of 44 of Ir, against 4% of all others."], "caution": "Some of these results are doubtful; see the notes after them.", "values": {"sites": {"Ca": {"Vzz_1e21_V_per_m2": 1.99, "asymmetry": 0.59, "isotope": "43Ca", "quadrupole_coupling_size_MHz": 1.96, "highest_NQR_line_MHz": 0.406}, "Ni": {"Vzz_1e21_V_per_m2": -2.37, "asymmetry": 0.28, "isotope": "61Ni", "quadrupole_coupling_size_MHz": 9.27, "highest_NQR_line_MHz": 4.7}, "Rh": {"Vzz_1e21_V_per_m2": -14.9, "asymmetry": 0.05}, "N1": {"Vzz_1e21_V_per_m2": -4.15, "asymmetry": 0.11, "Vzz_axis": "along b (towards a neighbouring Rh)", "isotope": "14N", "quadrupole_coupling_size_MHz": 2.05, "highest_NQR_line_MHz": 1.6}, "N2": {"Vzz_1e21_V_per_m2": -2.87, "asymmetry": 0.03, "Vzz_axis": "along a (towards a neighbouring Ni)", "isotope": "14N", "quadrupole_coupling_size_MHz": 1.42, "highest_NQR_line_MHz": 1.07}}}, "structure": {"cell": {"a": 3.501, "b": 3.735, "c": 7.087}, "sites": [["Ca", "2q", 0, 0, 0.2461], ["Ni", "1f", 0.5, 0.5, 0], ["Rh", "1h", 0.5, 0.5, 0.5], ["N", "1d", 0.5, 0, 0.5], ["N", "1e", 0, 0.5, 0]], "relaxed_in": "r²SCAN", "starting_structure": "a calculated one from the Open Quantum Materials Database"}, "ground_state": {"method": "r²SCAN", "program": "our DFT code", "energy_above_hull_meV_per_atom": 5, "magnetic_order": "none"}, "notes_on_the_results": {"notes": ["By Löwdin's projections, N1's p orbital along the axis of Vzz holds 1.46 electrons, and the two across it 1.35 each on average; N2's p orbital along the axis of Vzz holds 1.49 electrons, and the two across it 1.42 each on average. These counts move charge from anions to cations, so they compare only between sites with like neighbours, and to about 0.03 electron. In our tests an imbalance of under 0.2 electron followed the gradient poorly.", "At Ca, Ni and Rh, a coarser mesh of k-points may change the gradient by up to a quarter, or by 0.04 × 10²¹ V/m² where it is small."]}, "run_times": {"this_property": ["Our DFT code, r²SCAN single point with electric field gradients (6 atoms, 4,284 k-points): 20 s on 16 vCPUs (AMD EPYC).", "Our DFT code, r²SCAN single point with electric field gradients (6 atoms, 2,028 k-points): 34 s on 4 vCPUs (AMD EPYC).", "Our DFT code, r²SCAN single point (6 atoms, 1,008 k-points): 25 s on 4 vCPUs (AMD EPYC).", "Together these used 9.3 vCPU-minutes."]}}